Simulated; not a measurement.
{"formula": "Bi2Te3", "space_group": "R-3m", "property": "the phonon spectrum, its stability, and the vibrational entropy and zero-point energy", "method": {"name": "harmonic phonons, starting from the crystal as relaxed in r²SCAN+rVV10", "program": "dft", "settings": {"functional": "PBEsol"}, "run_in": "PBEsol", "as_run": ["The crystal was first relaxed again in that method, from 35.06 to 33.65 Å³ per atom. That method has no dispersion forces, so the low modes that move whole layers, chains or molecules are unsure."], "by_quantity": ["standard entropy: PBEsol, harmonic, at 298 K, on the crystal relaxed again in that", "heat capacity: PBEsol, harmonic, at constant volume, at 298 K, on the crystal relaxed again in that", "highest phonon at Γ without LO–TO splitting: PBEsol, harmonic, on the crystal relaxed again in that"], "in_general": "Force constants come from frozen waves, after relaxing the crystal again if the functional is another, and the LO–TO splitting from Born charges. Anharmonicity is left out, so a structure that heat keeps stable can have imaginary modes. Soft modes depend strongly on the cell, and therefore on the functional. Nine in ten simple crystals' entropies lie within 6% of measured ones (76 tests; CRC Handbook; Robie and Hemingway, 1995). The DFT code gives the forces and Born charges. Our own scripts find the force constants and frequencies at the calculated wavevectors. phonopy interpolates between them, and the scripts sum over its modes."}, "notes": ["Dispersion: every mode's frequency in cm⁻¹ along three lines from Γ, in the reciprocal axes of the conventional cell, up to the wave that doubles the primitive cell. A point with * is interpolated. On a superlattice under 10 Å across, a low mode with * can be off by half or more, as one was in HfVGe."], "caution": "Some of these results are doubtful; see the notes after them.", "structure": {"cell": {"a": 4.393, "c": 31.47}, "sites": [["Bi", "6c", 0, 0, 0.3982], ["Te", "3a", 0, 0, 0], ["Te", "6c", 0, 0, 0.2141]], "relaxed_in": "r²SCAN+rVV10", "starting_structure": "a measured one from the Crystallography Open Database"}, "values": {"has_no_imaginary_phonon_by_PBEsol": true, "lowest_optical_phonon_at_Γ_(negative_if_imaginary)_by_PBEsol_in_cm⁻¹": 40, "highest_phonon_at_Γ_without_the_LO_shift_by_PBEsol_in_cm⁻¹": 139, "lowest_phonon_among_the_waves_that_double_the_cell_(negative_if_imaginary)_by_PBEsol_in_cm⁻¹": 18, "most_imaginary_phonon_(negative_or_0_if_there_is_none)_by_PBEsol_in_cm⁻¹": 0, "top_of_the_phonon_spectrum_by_PBEsol_in_cm⁻¹": 142, "mean_phonon_frequency_by_PBEsol_in_cm⁻¹": 81, "ratio_of_the_lowest_phonon_gap's_upper_edge_to_its_lower_(1_if_there_is_no_gap)_by_PBEsol": 1, "zero-point_energy_by_PBEsol_in_meV_per_atom": 15.0, "vibrational_entropy_at_298_K_by_PBEsol_in_J/(K·mol_of_atoms)": 50.7, "harmonic_heat_capacity_at_298_K_by_PBEsol_in_J/(K·mol_of_atoms)": 24.6}, "notes_on_the_results": {"notes": ["Harmonic phonons with PBEsol, by frozen waves at 4 distinct wavevectors, interpolated by phonopy from a superlattice that is at least 8 Å across. The softest waves were calculated again with more k-points. The crystal was first relaxed again in that method, from 35.06 to 33.65 Å³ per atom. That method has no dispersion forces, so the low modes that move whole layers, chains or molecules are unsure. With so small a gap the electrons are smeared by 0.15 eV, as a metal's are, which can put some of them across it. The band gap in PBEsol is too small for Born charges, so the LO–TO splitting is left out near Γ, and the top of each band of modes may be too low.", "Structure in PBEsol: {\"group\": \"R-3m\", \"cell\": {\"a\": 4.377, \"c\": 30.418}, \"sites\": [[\"Bi\", \"6c\", 0, 0, 0.3997], [\"Te\", \"3a\", 0, 0, 0], [\"Te\", \"6c\", 0, 0, 0.2104]]} Neighbours: Bi has 6 Te (3 at 3.06 and 3 at 3.23 Å) [BiTe₆ octahedron, angles 85 to 92°]. Te1 has 6 Bi at 3.23 Å. Te2 has 3 Bi at 3.06 Å.", "Stability: no mode is imaginary at the wavevectors that were calculated, and the interpolation finds none between them, though it can miss a weak instability to a uniform strain.", "At Γ the optical modes are at 40 (×2), 60, 70 (×2), 100 (×2), 104, 110 (×2), 130 and 139 cm⁻¹. The whole spectrum's top is 142 cm⁻¹.", "On the zone's boundary, where a wave doubles the cell, the lowest mode at each point is 18 cm⁻¹ at q = (0, 0, 3/2), 32 cm⁻¹ at q = (1/2, 0, 1/2) and 35 cm⁻¹ at q = (0, 1/2, 1). The softest has 64% of its kinetic energy on Bi and 36% on Te, and moves the atoms mostly perpendicular to c. Bi moves furthest. Here q is in the reciprocal axes of the conventional cell.", "The spectrum has no gap wider than 6 cm⁻¹.", "The mean frequency is 81 cm⁻¹. By element it is 68 for Bi and 89 for Te. At 298 K the root-mean-square displacement along one axis, averaged over all directions, is 0.117 Å for Bi and 0.109 Å for Te. The displacements are rough, since they rest on long waves that slide layers, chains or molecules past one another.", "The zero-point energy is 15.0 meV per atom, and the vibrational free energy, with it, is −79 meV per atom at 298 K, −267 at 600 K and −578 at 1000 K. At 298 K the entropy is 50.7 and the heat capacity at constant volume 24.6 J/(K·mol of atoms), which is 99% of 3R. These leave out anharmonicity and thermal expansion.", "Along (ζ, 0, 0), ζ = 0: 0 (×3), 40 (×2), 60, 70 (×2), 100 (×2), 104, 110 (×2), 130, 139; ζ = 3/8*: 35, 38, 45, 48, 56, 69, 83, 87, 96, 97, 102, 102, 108, 117, 125; ζ = 3/4*: 36, 37, 42, 42, 53, 64, 86, 87, 98, 99, 102, 104, 113, 126, 127; ζ = 9/8*: 25, 26, 33, 39, 42, 56, 83, 84, 99, 103, 105, 107, 112, 133, 138; ζ = 3/2: 35, 38, 49, 52, 53, 69, 84, 85, 96, 98, 102, 106, 106, 117, 127.", "Along (ζ, ζ, 0), ζ = 0: as above; ζ = 1/6*: 35, 39, 44, 47, 53, 66, 83, 86, 91, 99, 100, 105, 109, 121, 122; ζ = 1/4*: 39, 43, 52, 53, 57, 71, 84, 90, 91, 99, 102, 104, 105, 114, 117; ζ = 1/3*: 43, 44, 53, 53, 62, 76, 89, 89, 90, 99, 101, 104, 105, 113, 113; ζ = 1/2: 35, 38, 49, 52, 53, 69, 84, 85, 96, 98, 102, 106, 106, 117, 127.", "Along (0, 0, ζ), ζ = 0: as above; ζ = 3/8*: 7 (×2), 10, 40 (×2), 59, 72 (×2), 100 (×2), 106, 110 (×2), 131, 140; ζ = 3/4*: 13 (×2), 18, 38 (×2), 57, 77 (×2), 101 (×2), 109 (×2), 109, 133, 141; ζ = 9/8*: 17 (×2), 24, 37 (×2), 55, 83 (×2), 103 (×2), 107 (×2), 112, 137, 142; ζ = 3/2: 18 (×2), 26, 37 (×2), 54, 86 (×2), 105 (×2), 105 (×2), 113, 139, 142."], "on_the_method": {"caveats": ["Harmonic phonons with PBEsol, by frozen waves at 4 distinct wavevectors, interpolated by phonopy from a superlattice that is at least 8 Å across. The softest waves were calculated again with more k-points. The crystal was first relaxed again in that method, from 35.06 to 33.65 Å³ per atom. That method has no dispersion forces, so the low modes that move whole layers, chains or molecules are unsure.", "The band gap in PBEsol is too small for Born charges, so the LO–TO splitting is left out near Γ, and the top of each band of modes may be too low."]}}, "run_times": {"this_calculation": ["PBEsol single point, 2 runs (5 atoms): 1 s (64 k-points) and 6 s (784 k-points) on 4 vCPUs (Intel Xeon).", "PBEsol single point, 25 runs: from 14 s (5 atoms, 784 k-points) to 2.6 min (10 atoms, 392 k-points) on 16 vCPUs, summing to 26 min.", "PBEsol relaxation, 2 runs (5 atoms, 8 steps): 14 s (121 k-points) and 83 s (338 k-points) on 4 vCPUs (Intel Xeon).", "phonopy, phonon spectrum and thermal properties from given force constants (5 atoms): 2 s on 4 vCPUs (AMD EPYC).", "phonopy, phonon dispersion from given force constants (5 atoms): 2 s on 4 vCPUs (AMD EPYC).", "Together these used 6.9 vCPU-hours."]}}